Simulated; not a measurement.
{"formula": "SrTaO2N", "space_group": "Ima2", "property": "lattice thermal conductivity", "of": {"temperature_K": 300}, "method": {"name": "harmonic phonons by finite displacements in r²SCAN", "program": "Our DFT code for the forces and phonopy 4.13 for the interpolation, with our own scripts for the force constants and sums", "known_error": "In our tests of r²SCAN, 11 of 136 crystals with a measured structure had an imaginary mode, and in 7 crystals whose lowest mode was at 20i to 73i cm⁻¹, VASP's lay within 9 cm⁻¹ of it."}, "notes": ["The values leave out spin–orbit coupling.", "The remaining notes are on the crystal's structure and ground state.", "The gap in r²SCAN is typically 20 to 30% too narrow, by our tests.", "With spin–orbit coupling a gap in r²SCAN is usually too narrow, so it needn't be nearer the real one than the gap without."], "caution": "Some of these results are doubtful; see the notes after them.", "structure": {"cell": {"a": 5.714, "b": 5.743, "c": 7.978}, "sites": [["Sr", "4b", 0.25, 0.2473, 0], ["Ta", "4b", 0.25, 0.7335, 0.2466], ["O", "4a", 0, 0, 0.2096], ["O", "4b", 0.25, 0.6975, 0.9895], ["N", "4a", 0, 0, 0.7644]], "relaxed_in": "r²SCAN", "starting_structure": "a calculated one from the Alexandria database"}, "values": {"conductivity_W_per_m_K": null}, "ground_state": {"method": "r²SCAN", "program": "our DFT code", "energy_above_hull_meV_per_atom": 0, "magnetic_order": "none"}, "notes_on_the_results": {"notes": ["No conductivity was calculated, since the Boltzmann equation needs every phonon to be real.", "There are imaginary modes at 2 of the 5 wavevectors that were calculated. The lowest calculated mode is 125i cm⁻¹ at Γ. It has 58% of its kinetic energy on O, 21% on N and 21% on Ta, and moves the atoms mostly along a. O moves furthest. So the crystal would distort at 0 K, unless zero-point motion prevents it. Heat can make such a structure stable, which harmonic phonons can't show."]}, "run_times": {"this_property": ["Our DFT code, r²SCAN single point, 21 runs (10 atoms, 6×6×6 k-mesh): 25 to 51 s each on 4 vCPUs, summing to 14 min.", "Our DFT code, r²SCAN single point, 58 runs (20 atoms, 108 k-points): 8 to 47 s each on 16 vCPUs, summing to 20 min.", "Our DFT code, r²SCAN DFPT permittivity and Born charges with their ground state (10 atoms, 192 k-points, 9×9×9 k-mesh for the density and further k-points of its own for the field's response): 58 s on 16 vCPUs (Intel Xeon).", "phonopy, phonon spectrum and thermal properties from given force constants (10 atoms): 5 s on 4 vCPUs (AMD EPYC).", "phonopy, phonon density of states from given force constants (10 atoms): 3 s on 4 vCPUs (AMD EPYC).", "Together these used 6.5 vCPU-hours."]}}